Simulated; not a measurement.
{"material": "amorphous Ge₂₃Se₇₇", "nominal_atomic_percent": {"Ge": 23.0, "Se": 77.0}, "how_its_cells_were_made": "A learned potential (a NEP) cooled 6 melts of about 100 atoms (starting temperature 1200 K) at 0.7 K/ps, under 0.3 GPa, and another, PET-MAD, annealed them. VASP, in r²SCAN+rVV10 without spin, then relaxed each glass's atoms and volume at 0 K. The melts were cooled under a load, which was chosen to bring six trial glasses near their measured densities. So fast a quench leaves more disorder than a real glass has, and the composition may really crystallise or unmix.", "cell": "Number 2 of 6. One cell's values scatter about the glass's.", "atoms_in_the_cell": {"Ge": 23, "Se": 77}, "structure": {"method": "A learned potential's quench, last relaxed in r²SCAN+rVV10 by our DFT code.", "cubic_cell_side_angstrom": 14.716, "positions_angstrom": {"Ge": [[5.32, 6.31, 13.95], [8.56, 6.37, 4.23], [1.3, 9.89, 5.67], [7.99, 7.44, 7.55], [0.36, 10.93, 10.82], [0.15, 0.45, 1.82], [9.09, 12.34, 3.26], [14.16, 2.1, 10.92], [11.01, 4.3, 2.93], [5.97, 14.06, 3.64], [6.13, 4.54, 6.33], [7.12, 2.46, 11.66], [6.2, 14.37, 13.62], [4.86, 1.17, 6.55], [3.29, 4.49, 0.61], [12.24, 1.22, 3.79], [8.9, 1.27, 2.74], [1.01, 8.25, 2.7], [10.67, 1.96, 10.85], [11.99, 10.33, 12.6], [0.72, 11.51, 2.17], [10.04, 8.81, 10.09], [1.14, 13.66, 9.88]], "Se": [[4.06, 14.28, 5.01], [4.85, 14.65, 11.71], [4.44, 14.38, 0.5], [12.54, 0.01, 1.75], [9.67, 3.05, 1.41], [10.09, 1.09, 4.77], [2.0, 9.76, 1.17], [9.65, 5.93, 8.34], [13.51, 9.05, 3.27], [5.67, 4.39, 0.59], [9.62, 7.81, 12.2], [4.89, 9.82, 13.74], [10.19, 14.34, 10.98], [0.83, 1.08, 4.06], [11.18, 11.83, 4.33], [0.45, 8.59, 10.28], [5.23, 12.66, 1.87], [1.09, 11.96, 4.48], [11.35, 7.52, 8.6], [9.2, 13.97, 1.52], [6.16, 5.98, 11.74], [8.42, 8.41, 5.43], [2.5, 11.96, 10.89], [7.24, 1.11, 6.62], [2.28, 4.78, 2.76], [5.48, 9.98, 11.56], [13.42, 1.32, 8.79], [4.09, 3.38, 6.04], [1.3, 13.36, 0.82], [6.37, 8.27, 0.07], [10.16, 9.74, 0.94], [11.45, 2.61, 8.71], [6.54, 0.65, 10.21], [2.55, 2.47, 14.25], [0.47, 6.04, 1.99], [3.66, 8.81, 8.2], [1.79, 14.51, 7.78], [11.23, 6.29, 1.67], [13.12, 3.41, 3.45], [6.52, 5.17, 4.09], [13.9, 12.43, 9.38], [6.56, 1.55, 2.98], [2.76, 8.39, 10.39], [13.99, 8.82, 6.44], [9.04, 3.69, 11.12], [8.22, 10.52, 1.96], [2.51, 8.17, 4.55], [7.68, 1.49, 13.75], [14.16, 11.14, 13.0], [13.22, 10.79, 1.72], [3.91, 0.55, 8.64], [11.86, 7.98, 12.88], [11.1, 13.6, 7.53], [10.56, 11.51, 6.56], [8.95, 6.81, 1.9], [13.75, 0.19, 5.29], [0.34, 4.28, 10.66], [7.96, 9.3, 9.03], [11.24, 10.83, 10.38], [5.22, 3.88, 11.37], [7.56, 3.18, 7.66], [1.05, 0.52, 11.65], [5.9, 6.36, 7.84], [0.35, 2.3, 0.3], [9.21, 14.12, 8.87], [10.73, 11.55, 14.2], [12.37, 2.26, 12.48], [2.68, 10.77, 7.43], [1.14, 5.55, 5.92], [7.47, 12.34, 13.65], [7.35, 11.62, 11.5], [0.35, 3.63, 7.02], [2.95, 6.45, 14.02], [10.24, 4.97, 5.07], [7.49, 12.8, 4.96], [0.41, 7.12, 7.55], [1.75, 3.63, 8.93]]}}, "density": {"method": "The volume that VASP's r²SCAN+rVV10 gave after the learned potential's quench.", "known_error": "It was about 4% under the measured density in 32 chalcogenide glasses and films.", "g_per_cm3": 4.04}, "thermal_conductivity": {"method": "Calculated by the harmonic theory of Allen and Feldman, in r²SCAN+rVV10 without spin, by our plane-wave PAW DFT code. That relaxed the cell's atoms again at its volume, to 0.003 eV/Å, and found its force constants by perturbation theory, at 300 eV and Γ. They were interpolated to 4×4×4 wavevectors, with the long-ranged forces of the Born charges. A mode's diffusivity sums its couplings to the others by the heat flux, and we gave that sum's delta function a Gaussian's standard deviation of 0.39 meV, which is four spacings of the lower half of the modes. The modes have Bose–Einstein statistics, and the structure is frozen at every temperature. Anharmonicity, the long free paths of sound waves, any electrons' heat and a film's interfaces are left out.", "known_error": "It usually reads low, and it failed its check on changes. For about 35 chalcogenide glasses and films at room temperature, it gave a median of about 0.75 of the measured value, and 0.6 to 1.15 for eight in ten. Most bulk selenides read about 0.7, as did Ge₂Sb₂Te₅, the best-measured film, while one laboratory's films and two Te-rich glasses mostly read high. It followed the changes among bulk Ge–Ga–Se glasses, but among like tellurides it did worse than assuming none. Other temperatures are unchecked, and many such glasses soften or crystallise below 600 K.", "at_300_k_w_per_m_k": 0.123, "along_x_y_and_z_at_300_k_w_per_m_k": [0.115, 0.136, 0.118], "by_temperature_w_per_m_k": {"100 K": 0.109, "150 K": 0.117, "200 K": 0.12, "250 K": 0.122, "300 K": 0.123, "400 K": 0.124, "500 K": 0.124, "600 K": 0.125}}, "dielectric_response": {"method": "Perturbation theory in r²SCAN+rVV10 by our DFT code, on one shifted k-point, with the ions' part from the harmonic modes at Γ. One soft mode can dominate that part in a cell.", "known_error": "These weren't checked against measurements, and defect levels in a quenched cell's gap can inflate them. In 99 chalcogenide cells the electronic constant was a median 6% above that of a method in VASP, and the static one 9%.", "electronic_dielectric_constant": 5.85, "static_dielectric_constant": 7.15, "mean_born_charges_e": {"Ge": 2.28, "Se": -0.68}}, "run_times": ["r²SCAN+rVV10 relaxation, perturbation theory with a field and Allen–Feldman sums in our DFT code (100 atoms): 1,257 s on 16 vCPUs (AMD EPYC)."]}